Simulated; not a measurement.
{"series": "Guests put into the same voids of amorphous WN, in which only the guest changes", "guest": "Si", "host": "amorphous WN", "what": "One extra Si atom, put in turn into each cell's roomiest void and the roomiest that lies 4.5 Å or more from that, and the lowest way that was found out of the place in which it comes to rest. That can be the site of a host atom, which it has pushed away. These are single hops, often uphill or with neighbours moving too, and not a path across the film.", "method": "Plane-wave PAW DFT in our DFT code, in neutral cells at the host's own lattice, with a Gaussian smearing of 0.1 eV and no vibrational terms. r²SCAN relaxed the atoms to about 0.025 eV/Å, and ran climbing-image elastic bands to 0.06, at the one k-point (¼, ¼, ¼) and without the program's default test that a top has only one unstable direction. Its energies are single points with a search for lower electronic states, on a shifted 2×2×2 mesh, with a smooth cutoff centred on 510 eV, and are extrapolated to no smearing. PBEsol and RPBE have the same structures, scaled to the host's volume in that functional, with no relaxation or search of their own, so a very low barrier can come out negative. They start from r²SCAN's state, or for a foreign guest from V to Ni afresh, with a moment on it.", "search": "The learned potential PET-MAD-S 1.6 let the guest fall, up to six times, to any lower state that it found within 2 Å or behind a barrier under 0.3 eV. It then pulled it in up to 16 directions until it rested in a well 2 Å or more away, and relaxed up to six of those paths. r²SCAN ran up to four of the lowest. From r²SCAN's start, another learned potential then made bands to up to 32 points around the guest, and r²SCAN ran up to three of the lowest. Where r²SCAN met a lower start, both searches proposed again from there, for up to six rounds in all. r²SCAN's lowest band from the last start that moves the guest 1.8 Å or more is given, with any that ends in a well preferred.", "definitions": "The solution energy is the cell's with the guest, less the host's and that of an atom of the guest's element. Where the host relaxed to a lower state once the guest was taken out, that state is the reference (host_settled_by_eV). The barrier is the path's top over its start, and the top over the element is the sum of those two. Any settling of the glass along the path counts in its top and end. An element's reference is its crystal, relaxed in each functional: diamond-type Si. A rate is (kT/h) exp(−barrier/kT), with that prefactor assumed, for a guest that is already at the start. It ignores the hop back, and so is no rate of diffusion. Neighbours lie within 0.45 Å of the sum of the two covalent radii. Charges and volumes are Bader's, and are null where the program warned of unstable basins at or beside the guest, and for Be, whose charges proved erratic. Moments are Hirshfeld's, and in a host that is otherwise no magnet a small one on the cell alone may be an artefact. atoms_near lists those within 3.6 Å of the guest, by their x, y and z from it in Å. band is at the one k-point, and gives each image's distance of the guest from its start in Å, and its energy in eV. Of the other bands, an unfinished one was usually stopped as too high, so its top is no saddle, and one to no well ends under 0.05 eV below its top. band's_warnings are the program's own codes. estimated_change_at_a_relaxed_volume_eV comes from the pressures and the bulk modulus, and isn't included in any value.", "lab_check": "This missed its check. It rests on three loose measurements of Cu's activation energy, with a mark of 25% on average. The last probably includes the energy of solution, and our mean top over the element is 58% under it. We found no value that we could use for amorphous Ta–N, Ta–Si–N, Ti–Si–N, W–N or a carbide. In 32 scored cases in metallic glasses the same barrier was on average 53% off, and too low in all. So these single hops' barriers and rates shouldn't be taken for those of long-range diffusion. No solution energy was checked.", "known_errors": "Sites differ, so in nitrides and carbides a case's mean solution energy has a standard error of about 0.24 eV (34% of its typical size), and its mean barrier one of 0.23 eV (18%). In other hosts those are 0.16 eV (26%) and 0.18 eV (16%). A missed path leaves a barrier too high, and a missed site leaves a solution energy too high and usually its barrier too low. A settling of the glass that no run exposed counts as binding, and leaves a solution energy too low. The later rounds of the search lowered the first round's top by over 0.1 eV in 161 of 791 voids. In 5% of hops the motion across the top is chiefly the host's, so the barrier of the guest's own step may differ. In 15 cases, a search twice as hard from another seed moved 90 solution energies by a mean of 0.24 eV (31% of their mean size): 22 down and 14 up by over 0.1 eV, and at worst by 2.0. It moved 88 barriers by a mean of 0.29 eV (22% of their mean size): 22 down and 24 up by over 0.1 eV, and at worst by 2.5. It moved those 15 cases' mean barriers by a mean of 0.16 eV (12% of their mean size). Going from the one k-point to the mesh moved 1309 barriers of voids and vacancies by a mean of 0.05 eV (5% of their mean size), and a 3×3×3 mesh then moved 16 voids' barriers by a mean of 0.02 eV (1% of their mean size). VASP's r²SCAN, on the same structures, differed from 23 barriers by a mean of 0.005 eV (0.5% of their mean size). The test of a top's order left 13 voids' barriers unchanged, 12 of them in metallic glasses. Three more, in trial cells of nitrides, gave no comparison, as the repeat found a lower start. No larger cell was tried.", "the_host": {"cells": "3 periodic cells with no surface, chosen from four or five for a low energy and no strong Bragg peak, though so small a cell can be partly ordered or demixed. Learned potentials quenched them from the melt (NEP89, under 1 GPa, at about 200 and 500 K/ps; PET-MAD-S 1.6 at about 300 K/ps), with springs to keep hot anions from pairing. The learned PET-MAD-S 1.6 annealed each briefly and kept whichever of 360 or more local disturbances, swaps of unlike atoms among them, lowered it, and r²SCAN relaxed it to about zero stress. Such a glass can still settle further, and a deposited film can be more porous, less pure or crystalline.", "atoms_in_a_cell": {"N": 56, "W": 56}, "in_r²SCAN_without_spin": {"density_g_cm3": 14.01, "one_cell's_rough_bulk_modulus_GPa": 280, "states_at_the_Fermi_level_per_eV_and_atom": 0.3, "mean_Bader_charges_e": {"N": -1.47, "W": 1.47}}}, "over_the_voids": {"solution_energy_eV": {"count": 6, "mean": {"PBEsol": -0.41, "RPBE": 0.16}, "r²SCAN's_range": [-1.22, 0.69], "r²SCAN's_standard_error": 0.36, "methods'_agreement_beyond_0.05_eV": {"on_each_member's_sign": {"agree": 4}, "on_each_pair's_order": {"agree": 12, "disagree": 2}}}, "barrier_eV": {"count": 6, "mean": {"r²SCAN": 1.78, "PBEsol": 1.67, "RPBE": 1.55}, "r²SCAN's_range": [1.26], "r²SCAN's_standard_error": 0.21, "methods'_agreement_beyond_0.05_eV": {"on_each_member's_sign": {"agree": 6, "disagree": 0}, "on_each_pair's_order": {"agree": 12, "disagree": 2}}}, "top_over_the_element_eV": {"count": 6, "mean": {"PBEsol": 1.26, "RPBE": 1.71}, "r²SCAN's_range": [0.58, 2.81], "r²SCAN's_standard_error": 0.3, "methods'_agreement_beyond_0.05_eV": {"on_each_member's_sign": {"agree": 5, "disagree": 0}, "on_each_pair's_order": {"agree": 14}}}}, "voids": [{"cell": 1, "solution_energy_eV": {"r²SCAN": 0.69, "PBEsol": 0.42, "RPBE": 0.92}, "barrier_eV": {"r²SCAN": 2.12, "PBEsol": 1.79, "RPBE": 1.91}, "top_over_the_element_eV": {"r²SCAN": 2.81, "PBEsol": 2.21, "RPBE": 2.84}, "end_over_start_eV": {"PBEsol": 1.58, "RPBE": 1.69}, "barrier_in_VASP_on_the_same_structures_eV": {"r²SCAN": 2.13}, "log10_of_the_hop's_rate_per_s": {"100 °C": {"r²SCAN": -15.7, "PBEsol": -11.2, "RPBE": -13.0, "spread": 4.5}, "400 °C": {"r²SCAN": -2.7, "PBEsol": -0.2, "RPBE": -1.2, "spread": 2.5}}, "in_r²SCAN": {"start's_distance_from_the_void_Å": 0.9, "at_the_start": {"neighbours": {"N": {"count": 3, "shortest_Å": 1.7, "mean_Å": 1.74}, "W": {"count": 5, "shortest_Å": 2.37, "mean_Å": 2.83}}, "charge_e": 2.38, "volume_Å³": 5.5, "moment_μB": 0.0, "atoms_near": "N 0.28 0.56 -1.58; N 1.01 -1.25 0.70; N -1.51 -0.92 0.06; W -0.12 1.68 1.67; W -0.52 -2.71 0.34; N -1.75 2.14 0.46; N -1.03 -0.02 2.61; W -0.13 2.66 -1.19; W -2.65 0.29 1.44; W 0.88 -0.70 2.82; W 2.98 -0.20 1.12; N -1.71 -0.89 -2.68; W 0.19 -0.57 -3.26; W 2.03 1.32 -2.33; N 2.05 -0.92 -2.56; N 3.23 1.03 -0.61; W -3.12 -0.98 -1.14; W 2.35 2.62 0.49"}, "host_atoms_displaced_over_1_Å_at_the_start": {"N": 3}, "rise_in_the_cell's_pressure_on_insertion_GPa": 1.84, "estimated_change_at_a_relaxed_volume_eV": {"solution_energy": -0.04, "barrier": -0.01}, "at_the_top": {"neighbours": {"N": {"count": 2, "shortest_Å": 1.87, "mean_Å": 2.0}, "W": {"count": 4, "shortest_Å": 2.45, "mean_Å": 2.67}}, "charge_e": 0.88, "volume_Å³": 13.1, "moment_μB": 0.0}, "moving_most_across_the_top": "the guest", "at_the_end": {"neighbours": {"N": {"count": 2, "shortest_Å": 1.78, "mean_Å": 1.8}, "W": {"count": 5, "shortest_Å": 2.52, "mean_Å": 2.77}}, "charge_e": 1.35, "volume_Å³": 10.9, "moment_μB": 0.0}, "jump_Å": 2.86, "neighbours_left_behind": 7, "other_atoms_that_moved_over_1_Å": ["N 1.4"], "band": [[0.0, 0.0], [0.1, 0.17], [0.1, 0.13], [0.1, 0.15], [0.4, 0.56], [0.5, 0.25], [0.7, 1.0], [1.7, 1.22], [2.5, 1.95], [2.8, 1.52], [2.9, 1.51]], "other_bands'_tops_eV": ["1.96", "2.03", "2.39 (unfinished)", "2.47 (unfinished)", "3.56 (unfinished)", "3.91 (unfinished)"], "proposed_paths_that_gave_no_band": 1, "moved_with_spin": false, "rise_in_the_cell's_pressure_from_start_to_top_GPa": 0.14}}, {"cell": 1, "solution_energy_eV": {"r²SCAN": 0.58, "PBEsol": 0.02, "RPBE": 0.81}, "barrier_eV": {"r²SCAN": 1.5, "PBEsol": 1.84, "RPBE": 1.5}, "top_over_the_element_eV": {"r²SCAN": 2.09, "PBEsol": 1.86, "RPBE": 2.32}, "end_over_start_eV": {"r²SCAN": -0.3, "PBEsol": 0.15, "RPBE": 0.05}, "log10_of_the_hop's_rate_per_s": {"100 °C": {"r²SCAN": -7.4, "PBEsol": -12.0, "RPBE": -7.4, "spread": 4.6}, "400 °C": {"r²SCAN": 1.9, "PBEsol": -0.6, "RPBE": 1.9, "spread": 2.5}}, "in_r²SCAN": {"start's_distance_from_the_void_Å": 0.3, "at_the_start": {"neighbours": {"N": {"count": 3, "shortest_Å": 1.77, "mean_Å": 1.79}, "W": {"count": 8, "shortest_Å": 2.68, "mean_Å": 2.87}}, "charge_e": 2.04, "volume_Å³": 6.8, "moment_μB": 0.0, "atoms_near": "N 0.50 -1.12 -1.28; N -1.54 0.53 -0.70; N 0.99 1.48 -0.40; N 2.31 -0.69 0.66; W -1.69 -1.58 -1.35; W 1.12 -0.92 2.26; W -1.51 -1.64 1.71; W -0.65 2.15 -1.70; N 0.28 -2.56 1.27; N 1.14 1.14 2.44; W -2.04 1.93 0.81; W 0.40 2.67 1.20; W 1.80 -2.39 -0.37; W 1.72 -0.09 -2.59; N 0.26 0.92 -3.06; N -2.46 0.30 2.07; W 3.10 0.92 -0.24; N -2.88 -1.59 0.24; W -0.73 0.62 3.33"}, "host_atoms_displaced_over_1_Å_at_the_start": {}, "rise_in_the_cell's_pressure_on_insertion_GPa": 0.23, "estimated_change_at_a_relaxed_volume_eV": {"solution_energy": 0.0, "barrier": -0.03}, "at_the_top": {"neighbours": {"N": {"count": 3, "shortest_Å": 1.77, "mean_Å": 1.83}, "W": {"count": 5, "shortest_Å": 2.5, "mean_Å": 2.8}}, "charge_e": 1.98, "volume_Å³": 8.1, "moment_μB": 0.0, "atoms_near": "N -0.06 0.55 -1.68; N 0.66 1.64 0.56; N -1.77 0.48 0.29; N -0.53 -2.33 -0.46; W 1.23 -2.07 0.67; W -1.00 2.26 -0.66; N 2.00 -0.52 1.75; W -2.37 -1.56 -0.36; W 2.75 1.05 0.78; W 1.72 0.43 -2.50; N -0.20 -2.33 2.36; N 2.63 1.62 -1.26; N -2.60 -0.56 -2.10; W 0.77 -0.84 3.28; W -0.05 2.73 2.18; W -2.40 1.90 1.78"}, "moving_most_across_the_top": "W, 3.1 Å from the guest", "at_the_end": {"neighbours": {"N": {"count": 3, "shortest_Å": 1.74, "mean_Å": 1.76}, "W": {"count": 3, "shortest_Å": 2.52, "mean_Å": 2.65}}, "charge_e": 2.29, "volume_Å³": 6.4, "moment_μB": 0.0, "cell's_moment_μB": 0.3}, "jump_Å": 2.86, "neighbours_left_behind": 8, "other_atoms_that_moved_over_1_Å": ["W 2.1", "N 1.2", "W 1.0"], "band": [[0.0, 0.0], [0.3, 1.15], [0.2, 0.88], [0.3, 0.63], [0.9, 0.99], [1.0, 1.16], [1.1, 1.43], [1.4, 1.05], [1.6, 1.17], [2.1, 0.8], [2.9, -0.42]], "other_bands'_tops_eV": ["1.66 (unfinished)", "2.01 (unfinished)", "2.09 (unfinished)", "2.27 (unfinished)", "2.50 (unfinished)"], "moved_with_spin": false, "rise_in_the_cell's_pressure_from_start_to_top_GPa": 1.24}}, {"cell": 2, "solution_energy_eV": {"r²SCAN": -1.18, "PBEsol": -1.55, "RPBE": -0.67}, "barrier_eV": {"r²SCAN": 1.76, "PBEsol": 1.58, "RPBE": 1.44}, "top_over_the_element_eV": {"r²SCAN": 0.58, "PBEsol": 0.03, "RPBE": 0.77}, "end_over_start_eV": {"r²SCAN": 1.28, "PBEsol": 1.24, "RPBE": 1.03}, "log10_of_the_hop's_rate_per_s": {"100 °C": {"r²SCAN": -10.9, "PBEsol": -8.4, "RPBE": -6.5, "spread": 4.4}, "400 °C": {"r²SCAN": 0.0, "PBEsol": 1.4, "RPBE": 2.4, "spread": 2.4}}, "in_r²SCAN": {"start's_distance_from_the_void_Å": 1.6, "at_the_start": {"neighbours": {"N": {"count": 3, "shortest_Å": 1.79, "mean_Å": 1.8}, "W": {"count": 4, "shortest_Å": 2.7, "mean_Å": 2.95}}, "charge_e": 2.17, "volume_Å³": 8.8, "moment_μB": 0.0, "atoms_near": "N 1.35 0.73 -0.91; N 0.80 -0.52 1.53; N -0.79 1.59 0.28; N -1.15 0.94 -2.24; W -1.92 -1.85 -0.43; W 0.97 2.65 -0.04; N -1.59 -1.79 1.50; N -1.76 0.71 2.37; W 0.69 1.62 -2.57; W -0.61 -0.89 2.97; N 1.08 2.12 2.18; N 0.67 -3.13 0.55; W -1.67 2.57 -1.31; N 3.18 -1.04 0.33; W 2.05 -2.17 1.65"}, "host_atoms_displaced_over_1_Å_at_the_start": {"N": 4, "W": 2}, "rise_in_the_cell's_pressure_on_insertion_GPa": -0.46, "estimated_change_at_a_relaxed_volume_eV": {"solution_energy": 0.0, "barrier": -0.01}, "at_the_top": {"neighbours": {"N": {"count": 2, "shortest_Å": 1.73, "mean_Å": 1.74}, "W": {"count": 4, "shortest_Å": 2.47, "mean_Å": 2.81}}, "charge_e": 1.76, "volume_Å³": 11.5, "moment_μB": 0.0}, "moving_most_across_the_top": "N, 2.4 Å from the guest", "at_the_end": {"neighbours": {"N": {"count": 3, "shortest_Å": 1.71, "mean_Å": 1.76}, "W": {"count": 3, "shortest_Å": 2.5, "mean_Å": 2.71}}, "charge_e": 2.17, "volume_Å³": 10.5, "moment_μB": 0.0}, "jump_Å": 2.16, "neighbours_left_behind": 6, "other_atoms_that_moved_over_1_Å": ["N 1.0"], "band": [[0.0, 0.0], [0.4, 0.5], [0.8, 0.64], [0.9, 0.75], [1.0, 1.11], [1.4, 1.26], [1.6, 1.23], [1.6, 1.4], [1.7, 1.78], [2.0, 1.66], [2.2, 1.32]], "other_bands'_tops_eV": ["1.78", "2.10 (unfinished)", "2.18 (unfinished)", "2.20 (unfinished)", "2.42 (unfinished)", "3.36 (unfinished)"], "moved_with_spin": false, "rise_in_the_cell's_pressure_from_start_to_top_GPa": 1.02}}, {"cell": 2, "solution_energy_eV": {"r²SCAN": 0.34, "PBEsol": -0.11, "RPBE": 0.5}, "barrier_eV": {"r²SCAN": 1.26, "PBEsol": 1.17, "RPBE": 0.91}, "top_over_the_element_eV": {"r²SCAN": 1.6, "PBEsol": 1.06, "RPBE": 1.41}, "end_over_start_eV": {"r²SCAN": 0.42, "PBEsol": 0.48, "RPBE": 0.3}, "log10_of_the_hop's_rate_per_s": {"100 °C": {"r²SCAN": -4.2, "PBEsol": -3.0, "RPBE": 0.6, "spread": 4.8}, "400 °C": {"r²SCAN": 3.7, "PBEsol": 4.4, "RPBE": 6.3, "spread": 2.6}}, "in_r²SCAN": {"start's_distance_from_the_void_Å": 0.7, "at_the_start": {"neighbours": {"N": {"count": 1, "shortest_Å": 1.86, "mean_Å": 1.86}, "W": {"count": 5, "shortest_Å": 2.44, "mean_Å": 2.54}}, "charge_e": 0.46, "volume_Å³": 12.7, "moment_μB": 0.0}, "host_atoms_displaced_over_1_Å_at_the_start": {}, "rise_in_the_cell's_pressure_on_insertion_GPa": 0.78, "estimated_change_at_a_relaxed_volume_eV": {"solution_energy": -0.01, "barrier": -0.12}, "at_the_top": {"neighbours": {"N": {"count": 1, "shortest_Å": 2.07, "mean_Å": 2.07}, "W": {"count": 5, "shortest_Å": 2.36, "mean_Å": 2.59}}, "charge_e": 0.25, "volume_Å³": 14.4, "moment_μB": 0.0, "atoms_near": "N 0.25 -0.42 -2.01; W 1.15 0.92 1.85; W -0.88 -1.94 -1.10; W 2.10 0.29 -1.29; W -1.88 -0.92 1.48; N -2.54 0.90 0.68; N 1.66 -2.44 0.98; W -2.94 -0.15 -1.03; N 1.22 2.73 0.97; N -0.67 2.99 -0.92; N -1.17 -2.85 0.98; W 0.29 -2.37 2.43; N -0.32 1.68 3.04; W 3.26 -1.12 0.73; N 2.71 -1.94 -1.19; N 2.23 2.24 -1.65"}, "moving_most_across_the_top": "the guest", "at_the_end": {"neighbours": {"N": {"count": 1, "shortest_Å": 1.84, "mean_Å": 1.84}, "W": {"count": 6, "shortest_Å": 2.39, "mean_Å": 2.64}}, "charge_e": 0.35, "volume_Å³": 14.0, "moment_μB": 0.0}, "jump_Å": 2.23, "neighbours_left_behind": 3, "other_atoms_that_moved_over_1_Å": ["W 1.4", "N 1.2", "N 1.1"], "band": [[0.0, 0.0], [0.2, 0.02], [0.3, 0.25], [0.3, 0.21], [0.2, 0.42], [0.4, 0.6], [1.1, 1.15], [2.1, 0.48], [2.3, 0.15], [2.2, 0.27], [2.2, 0.38]], "band's_warnings": ["neb_end_point"], "other_bands'_tops_eV": ["1.15", "1.51", "1.64", "2.33", "1.90 (unfinished)"], "moved_with_spin": false, "rise_in_the_cell's_pressure_from_start_to_top_GPa": 2.06}}, {"cell": 3, "solution_energy_eV": {"r²SCAN": -1.22, "PBEsol": -1.34, "RPBE": -1.05}, "barrier_eV": {"PBEsol": 2.48, "RPBE": 2.35}, "top_over_the_element_eV": {"PBEsol": 1.14, "RPBE": 1.3}, "end_over_start_eV": {"PBEsol": 2.52, "RPBE": 2.24}, "log10_of_the_hop's_rate_per_s": {"100 °C": {"r²SCAN": -22.7, "PBEsol": -20.6, "RPBE": -18.8, "spread": 3.9}, "400 °C": {"r²SCAN": -6.6, "PBEsol": -5.4, "RPBE": -4.4, "spread": 2.2}}, "in_r²SCAN": {"start's_distance_from_the_void_Å": 2.9, "at_the_start": {"neighbours": {"N": {"count": 3, "shortest_Å": 1.74, "mean_Å": 1.77}, "W": {"count": 5, "shortest_Å": 2.49, "mean_Å": 2.72}}, "charge_e": 2.19, "volume_Å³": 6.3, "moment_μB": 0.0, "atoms_near": "N 1.17 -0.04 1.28; N -0.95 -1.26 -0.79; N 0.84 0.34 -1.54; W -1.21 0.51 -2.12; W -0.68 0.04 2.50; W -1.53 2.07 0.34; W 1.01 2.34 -1.26; N 1.59 2.41 0.69; N 1.23 -2.63 0.74; W 0.47 -2.85 -1.05; N -0.96 2.07 2.29; N -1.99 -1.63 1.97; W 2.70 1.20 1.62; W 1.96 -1.63 2.28; W -2.72 -2.12 0.06; N 0.94 -1.97 -2.79; N -0.42 3.52 -0.38"}, "host_atoms_displaced_over_1_Å_at_the_start": {"W": 1}, "rise_in_the_cell's_pressure_on_insertion_GPa": 3.53, "estimated_change_at_a_relaxed_volume_eV": {"solution_energy": -0.19, "barrier": 0.0}, "at_the_top": {"neighbours": {"N": {"count": 2, "shortest_Å": 1.7, "mean_Å": 1.76}, "W": {"count": 6, "shortest_Å": 2.41, "mean_Å": 2.59}}, "charge_e": 1.28, "volume_Å³": 8.4, "moment_μB": 0.0, "atoms_near": "N 0.65 -1.00 -1.21; N -0.01 -1.17 1.41; W 0.77 0.62 2.20; W -0.40 2.39 0.13; W -2.23 0.63 -0.98; W -1.52 -2.01 0.18; W 0.23 0.69 -2.43; N 2.52 0.20 1.18; W -2.49 0.46 1.79; N -1.15 2.17 -1.99; N 2.29 0.75 -2.10; N -2.38 2.11 0.46; N 0.34 2.52 2.01; N -2.68 -1.28 -1.57; N 0.00 -3.36 -0.30; W 1.79 -2.58 -1.32; W 0.85 -3.01 1.61; N -1.05 0.59 3.34; W 2.27 2.45 -1.29"}, "moving_most_across_the_top": "W, 2.5 Å from the guest", "at_the_end": {"neighbours": {"N": {"count": 3, "shortest_Å": 1.7, "mean_Å": 1.82}, "W": {"count": 5, "shortest_Å": 2.57, "mean_Å": 2.8}}, "charge_e": 2.0, "volume_Å³": 7.6, "moment_μB": 0.0}, "jump_Å": 2.39, "neighbours_left_behind": 5, "other_atoms_that_moved_over_1_Å": ["W 1.8"], "band": [[0.0, 0.0], [0.2, 0.36], [1.1, 1.64], [1.4, 2.05], [1.4, 2.34], [1.3, 2.54], [1.5, 2.13], [1.6, 2.13], [1.8, 1.52], [1.9, 1.53], [2.4, 2.25]], "band's_warnings": ["neb_end_point"], "other_bands'_tops_eV": ["2.72 (to no well)", "2.95 (unfinished)", "3.38 (unfinished)", "6.48 (unfinished)"], "moved_with_spin": false, "rise_in_the_cell's_pressure_from_start_to_top_GPa": 0.01}}, {"cell": 3, "solution_energy_eV": {"PBEsol": 0.09, "RPBE": 0.46}, "barrier_eV": {"PBEsol": 1.17, "RPBE": 1.18}, "top_over_the_element_eV": {"PBEsol": 1.26, "RPBE": 1.63}, "end_over_start_eV": {"PBEsol": 1.14, "RPBE": 0.96}, "log10_of_the_hop's_rate_per_s": {"100 °C": {"r²SCAN": -5.6, "PBEsol": -3.0, "RPBE": -3.0, "spread": 2.6}, "400 °C": {"r²SCAN": 2.9, "PBEsol": 4.4, "RPBE": 4.3, "spread": 1.5}}, "in_r²SCAN": {"start's_distance_from_the_void_Å": 1.9, "at_the_start": {"neighbours": {"N": {"count": 3, "shortest_Å": 1.7, "mean_Å": 1.73}, "W": {"count": 5, "shortest_Å": 2.62, "mean_Å": 2.78}}, "charge_e": 2.26, "volume_Å³": 6.7, "moment_μB": 0.0, "atoms_near": "N -1.08 -1.28 -0.28; N 1.54 -0.26 0.77; N 0.62 0.54 -1.56; W -2.23 -0.44 1.30; W -0.15 2.50 -1.07; W 2.43 1.10 -0.63; W 0.59 -0.93 2.51; N 1.16 2.57 0.52; W -0.27 2.45 1.87; N 0.68 -2.75 1.61; W -0.33 -3.26 -0.07; W -1.92 -1.71 -2.11; W -2.46 2.23 0.40; N -1.33 -1.48 2.70; N -1.84 0.28 -2.82; N -0.01 1.14 3.28; W 3.37 -1.20 0.37"}, "host_atoms_displaced_over_1_Å_at_the_start": {}, "rise_in_the_cell's_pressure_on_insertion_GPa": 2.49, "estimated_change_at_a_relaxed_volume_eV": {"solution_energy": -0.09, "barrier": -0.04}, "at_the_top": {"neighbours": {"N": {"count": 2, "shortest_Å": 1.81, "mean_Å": 1.86}, "W": {"count": 6, "shortest_Å": 2.53, "mean_Å": 2.75}}, "charge_e": 1.37, "volume_Å³": 9.5, "moment_μB": 0.0}, "moving_most_across_the_top": "the guest", "at_the_end": {"neighbours": {"N": {"count": 2, "shortest_Å": 1.75, "mean_Å": 1.81}, "W": {"count": 5, "shortest_Å": 2.54, "mean_Å": 2.63}}, "charge_e": 1.21, "volume_Å³": 10.7, "moment_μB": 0.0}, "jump_Å": 2.8, "neighbours_left_behind": 7, "other_atoms_that_moved_over_1_Å": ["N 1.3", "W 1.1"], "band": [[0.0, 0.0], [0.9, 1.0], [1.2, 0.5], [1.4, 0.66], [1.6, 0.69], [1.5, 0.48], [1.5, 0.49], [1.5, 0.55], [1.7, 0.88], [2.4, 1.27], [2.8, 1.03]], "other_bands'_tops_eV": ["1.40", "1.75", "2.25 (unfinished)", "2.36 (unfinished)", "2.55 (unfinished)", "2.68 (unfinished)"], "moved_with_spin": false, "rise_in_the_cell's_pressure_from_start_to_top_GPa": 0.54}}], "run_times": ["a search for paths on the learned potential PET-MAD-S 1.6 (113 atoms): 6,232 s on 16 vCPUs (AMD EPYC).", "r²SCAN relaxations and elastic bands in our DFT code, for a guest in a void, 21 runs (113 atoms): 25 to 157 s each on one H200.", "searches for saddles and their ends with a learned potential, and not DFT, 10 runs (113 atoms): 75 to 210 s each on one shared H100.", "a search for paths on the learned potential PET-MAD-S 1.6, 5 runs (113 atoms): 2,577 to 4,399 s each on 4 vCPUs (AMD EPYC).", "searches for lower electronic states, and single points in r²SCAN, PBEsol and RPBE, in our DFT code, 8 runs (112 to 113 atoms): 28 to 89 s each on one H200.", "r²SCAN relaxation of an element's crystal in our DFT code (2 atoms): 6 s on 8 vCPUs (AMD EPYC).", "PBEsol relaxation of an element's crystal in our DFT code (2 atoms): 5 s on 8 vCPUs (AMD EPYC).", "RPBE relaxation of an element's crystal in our DFT code (2 atoms): 6 s on 8 vCPUs (AMD EPYC).", "searches for lower electronic states, and single points in r²SCAN, PBEsol and RPBE, in our DFT code, 2 runs (112 atoms): 30 to 36 s each on one H100."]}